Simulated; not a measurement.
{"property": "core-level binding energies and their shifts (XPS)", "surface": "hydroxylated monoclinic ZrO₂(-111), with 4.5 bridging OH per nm²", "species": "iPrOH (isopropanol), adsorbed whole. Its O is bonded to 1 Zr of the surface. It donates 1 hydrogen bond. Within the slab 1 Zr–O bond opened.", "structure_from": "r²SCAN+rVV10 in our DFT code relaxed it, after a search with a learned potential. It's the lowest structure found in which the adsorbate stays whole, and its reactions, which may lead lower, weren't searched for. In that functional it lies at -1.40 eV from the clean slab and the free adsorbate.", "series": ["Core levels after adsorption of water and the alcohols, ROH, on hydroxylated monoclinic ZrO₂(-111), with 4.5 bridging OH per nm², changing the group R", "Core levels after adsorption of iPrOH on hydroxylated crystalline oxides, changing the oxide", "Core levels after adsorption of iPrOH on monoclinic ZrO₂(-111), changing how the surface is ended"], "slab": "The slab was cut from the bulk crystal, with 3 trilayers, of which the lowest is held. Water was split on it, at places that were sought with the learned potential PET-MAD and ranked in r²SCAN+rVV10. Its back has the same ending, which is held too. Here its cell has 20 H, 79 O, 36 Zr and 3 C in all, on 1.33 nm², which makes 0.75 of the added species per nm². Every OH bridges two Zr, whereas half of those on the like face of HfO₂ are terminal, so the two differ in their sites as well as their cation.", "definition": "A binding energy is the energy that takes one electron out of that atom's core shell, with the other electrons relaxed and the nuclei held, as in the main line of an X-ray photoelectron spectrum (XPS). It counts from the clean face's vacuum level, with the substrate's own lines held where they are on the clean face, as spectra are aligned in practice. A measured spectrum counts from the sample's Fermi level, and so lies several eV lower, so it's the distances between the lines here, the substrate's included, that compare with one. A shift is this line less the other, so that a positive one is a higher binding energy. Its initial-state part is the change in the depth of the shell's Kohn–Sham level without a hole, and its final-state part is the rest, which is negative where the hole is better screened. Satellites, multiplets and vibrations are left out.", "method": "Plane-wave PAW DFT in VASP 6.6.1, in r²SCAN, HSE06 and PBEsol, all on that one structure, with a cutoff of 450 eV, real-space projectors, Gaussian smearing of 0.05 eV, the Γ point, and the Coulomb kernel cut off across the vacuum. The PAW files are H, O, Zr_sv and C. Each energy is the difference of two self-consistent total energies, with and without the hole (ΔSCF). The hole is spherical and has no spin, and the rest of the core is frozen. The runs have no spin. The electron leaves the slab. Our own classical correction turns the thin slab, with a hole in every cell, into a thick solid with one hole. It treats the hole as a charge in a layered dielectric (after Komsa and Pasquarello, Phys. Rev. Lett. 110, 095505, 2013), whose permittivity is the slab's own answer to a field in r²SCAN. With a hole the bands' fillings are held, with few or no empty bands, so VASP's warnings of too few bands and of their order are expected. The energy is minimised until a step gains under 3 meV, or for at most 16 steps (twice, if those still gain over 30), in PBEsol from the ground state's orbitals, and then in each other functional from the last one's. That aims at the state which grows out of the ground state, though where the hole pulls an empty level down, electrons can drift into it. Charges are Bader's, from critic2, and count the hole's own. They're only a rough guide to a shift, since a hole makes its atom's basin swell, and the border between two atoms of one element moves easily. So a species' gain of Bader electrons overstates what the hole draws from the slab, most of all where its atom is bonded to the surface. A bond here is a distance within about 0.4 Å of the sum of two covalent radii.", "scale": "The calculation gives only differences, so each functional is made to match one measured line of each element, which no shift depends on: O 1s at 539.9 eV in H2O gas (as given by Ozaki et al., 2016); C 1s at 290.84 eV in CH4 gas (as given by Wang and Chong, 2025); Zr 3d5/2 at 178.8 eV from the Fermi level in zirconium (as given by the X-Ray Data Booklet), with HSE06 made to match r²SCAN on ZrCl4 gas instead. ", "known_errors": "Our lab check was on OH, water and small molecules on oxides, half of them on TiO₂. r²SCAN missed 14 measured shifts between two lines of one element in one sample by 0.30 eV on average, or 11% of their mean size (HSE06 by 0.31 eV and PBEsol by 0.29 eV), and by 1.1 at most, and had the right sign in 14 of the 14 of 0.2 eV or more. It missed 4 distances between lines of unlike elements by 0.34 eV on average, or 0.16% (HSE06 by 0.26 eV and PBEsol by 0.53 eV), and by 0.5 at most. That met our own marks. It had no case like this one, with such a species on this sort of substrate, so these values' errors may be larger. A transition metal's own line in a compound is less sure: r²SCAN missed 6 measured shifts of Ti, Cr, Fe and Co between gases by 0.45 eV on average, or 18% (HSE06 by 0.30 eV). The scale of Zr is set in a metallic crystal, and carries over to other materials less well. On such scales r²SCAN's binding energies of gases were off from measurements by -0.1 to +0.1 eV for Sn, -1.2 to -0.3 eV for Ti, -1.1 to -0.3 eV for Cr, +0.3 to +0.4 eV for Fe and +0.2 to +0.9 eV for Co (at most 0.3%), and no other element was tested. A distance between such a line and another element's has that error too, and shifts between like compounds should be surer. On the molecules by which we chose the PAW files, r²SCAN's shifts differed on average from those of all-electron PySCF, whose whole core relaxes, by 0.03 eV for O (2%; 8 molecules; 0.05 eV in the final-state part alone), 0.05 eV for C (1%; 10 molecules; 0.03 eV in the final-state part alone) and 0.05 eV for Zr (2%; 4 molecules; 0.05 eV in the final-state part alone). In tests on a few insulators and semiconductors, a line moved by 0.03 eV on average and 0.16 at most with the holes twice as far apart, at the same coverage (21 holes, in PBEsol); by 0.03 eV on average and 0.10 at most with a thicker slab (9 holes, in PBEsol); by 0.01 eV on average and 0.08 at most with a finer k-mesh (15 holes, in PBEsol); by 0.03 eV on average and 0.13 at most with a cutoff of 600 eV and exact projectors (9 holes, in r²SCAN). Between our thin slabs of one compound, the distance of the substrate's own lines from each other varies by up to about 0.4 eV (0.7 in SrTiO₃). No shift of a surface species from a free molecule was checked against measurements, and such a one also has the error of the face's vacuum level. The lines are for this coverage, and include the field of the species in the other cells. In three PBEsol tests outside metals, a quarter of the coverage moved a line by 0.14 to 0.37 eV, or 14 to 27% of the species' change to the vacuum level. A line also depends on its structure: bonds 0.02 Å shorter moved one molecule's Hf 4f by 0.22 eV.", "substrate": {"about": "Its own lines are of a hole on one atom near the clean slab's middle, which is only 5 Å under its outermost atoms, moved by their initial-state shifts to the mean of that element's atoms there.", "binding_energy_eV": {"Zr 3d5/2": {"r²SCAN": 186.1, "HSE06": 186.12, "PBEsol": 185.78}, "O 1s": {"r²SCAN": 534.66, "HSE06": 534.63, "PBEsol": 534.83}}, "standard_deviation_of_those_atoms'_levels_in_r²SCAN_eV": {"Zr": 0.05, "O": 0.22}, "electronic_permittivity_in_the_slab's_middle_in_r²SCAN": 4.9, "change_of_the_vacuum_level_from_the_clean_face's_in_r²SCAN_eV": -0.27}, "lines": [{"line": "O 1s", "atom": "O1", "which_is": "O in iPrOH, bonded to H and C, and to Zr of the surface", "atoms_like_it_with_itself": 1, "bond_lengths_ang": {"H": [1.05], "C": [1.44], "surface Zr": [2.24]}, "hydrogen_bonds": ["donated to O, 1.46 Å from the H"], "height_over_the_clean_face's_outermost_heavy_atom_ang": 0.5, "binding_energy_eV": {"r²SCAN": 537.05, "HSE06": 537.05, "PBEsol": 537.1}, "shifts": [{"from": "the substrate's own line", "eV": {"r²SCAN": 2.39, "HSE06": 2.41, "PBEsol": 2.27}, "initial-state_part_in_r²SCAN_eV": 1.27, "final-state_part_in_r²SCAN_eV": 1.12}, {"from": "free iPrOH's O bonded to H and C", "eV": {"r²SCAN": -1.44, "HSE06": -1.45, "PBEsol": -1.47}, "initial-state_part_in_r²SCAN_eV": 0.75, "final-state_part_in_r²SCAN_eV": -2.19}], "in_r²SCAN": {"bader_charge_without_and_with_the_hole_e": [-1.27, -0.76], "species'_gain_of_bader_electrons_with_the_hole": 0.22, "correction_for_the_hole's_images_already_included_eV": 2.56}}, {"line": "C 1s", "atom": "C2", "which_is": "C in iPrOH, bonded to H, O and 2 C", "atoms_like_it_with_itself": 1, "bond_lengths_ang": {"H": [1.1], "O": [1.44], "C": [1.52, 1.52]}, "height_over_the_clean_face's_outermost_heavy_atom_ang": 1.3, "binding_energy_eV": {"r²SCAN": 291.37, "HSE06": 291.44, "PBEsol": 291.35}, "shifts": [{"from": "free iPrOH's C bonded to H, O and 2 C", "eV": {"r²SCAN": -0.89, "HSE06": -0.87, "PBEsol": -0.95}, "initial-state_part_in_r²SCAN_eV": 0.58, "final-state_part_in_r²SCAN_eV": -1.47}], "in_r²SCAN": {"bader_charge_without_and_with_the_hole_e": [0.49, -0.57], "species'_gain_of_bader_electrons_with_the_hole": 0.16, "correction_for_the_hole's_images_already_included_eV": 2.67}}, {"line": "C 1s", "atom": "C3", "which_is": "C in iPrOH, bonded to 3 H and C", "atoms_like_it_with_itself": 2, "bond_lengths_ang": {"H": [1.09, 1.09, 1.09], "C": [1.52]}, "height_over_the_clean_face's_outermost_heavy_atom_ang": 2.1, "binding_energy_eV": {"r²SCAN": 289.84, "HSE06": 289.87, "PBEsol": 289.82}, "shifts": [{"from": "free iPrOH's C bonded to 3 H and C (the mean of 2 such atoms, at 290.64 eV in r²SCAN, which lie from 290.56 to 290.73)", "eV": {"r²SCAN": -0.8, "HSE06": -0.79, "PBEsol": -0.86}, "initial-state_part_in_r²SCAN_eV": 0.43, "final-state_part_in_r²SCAN_eV": -1.23}], "in_r²SCAN": {"bader_charge_without_and_with_the_hole_e": [0.15, -1.08], "species'_gain_of_bader_electrons_with_the_hole": 0.11, "correction_for_the_hole's_images_already_included_eV": 2.79}}, {"line": "Zr 3d5/2", "atom": "Zr4", "which_is": "surface Zr bonded to 6 O, and to O of the species", "atoms_like_it_with_itself": 1, "bond_lengths_ang": {"O": [2.07, 2.12, 2.15, 2.16, 2.19, 2.24], "species O": [2.24]}, "height_over_the_clean_face's_outermost_heavy_atom_ang": -1.7, "binding_energy_eV": {"r²SCAN": 186.16, "HSE06": 186.19, "PBEsol": 185.83}, "shifts": [{"from": "the substrate's own line", "eV": {"r²SCAN": 0.05, "HSE06": 0.07, "PBEsol": 0.05}, "initial-state_part_in_r²SCAN_eV": -0.02, "final-state_part_in_r²SCAN_eV": 0.07}], "in_r²SCAN": {"bader_charge_without_and_with_the_hole_e": [2.65, 2.7], "correction_for_the_hole's_images_already_included_eV": 2.25}}, {"line": "O 1s", "atom": "O5", "which_is": "surface O bonded to H and Zr", "atoms_like_it_with_itself": 1, "bond_lengths_ang": {"H": [0.96], "Zr": [2.13]}, "hydrogen_bonds": ["accepted from O, 1.46 Å from the H"], "height_over_the_clean_face's_outermost_heavy_atom_ang": 0.8, "binding_energy_eV": {"r²SCAN": 535.81, "HSE06": 535.77, "PBEsol": 535.89}, "shifts": [{"from": "the substrate's own line", "eV": {"r²SCAN": 1.15, "HSE06": 1.14, "PBEsol": 1.06}, "initial-state_part_in_r²SCAN_eV": -0.09, "final-state_part_in_r²SCAN_eV": 1.24}], "in_r²SCAN": {"bader_charge_without_and_with_the_hole_e": [-1.32, -0.81], "correction_for_the_hole's_images_already_included_eV": 2.52}}], "agreement_of_the_functionals": {"shifts_whose_sign_they_agree_on": 5, "shifts_whose_sign_they_disagree_on": 0, "other_shifts_within_0.1_eV_of_zero_in_one_or_more": 1, "their_mean_span": "0.07 eV, or 6% of the shifts' mean size"}, "clean_face's_top_atoms'_binding_energies_in_r²SCAN_eV": ["O bonded to H and 2 Zr, 0.0 Å deep: 535.68", "O bonded to H and 2 Zr, 0.3 Å deep: 536.22", "Zr bonded to 7 O, 1.2 Å deep: 186.55", "O bonded to 3 Zr, 1.2 Å deep: 534.07", "Zr bonded to 6 O, 1.7 Å deep: 185.88", "O bonded to 4 Zr, 2.6 Å deep: 534.58", "Zr bonded to 7 O, 2.0 Å deep: 186.24", "O bonded to 3 Zr, 1.8 Å deep: 534.34", "O bonded to 3 Zr, 2.8 Å deep: 534.17"], "structure": {"about": "In Å, with z along the outward normal. The atoms with lines are numbered, and the rest of the species and the slab's nearest atoms follow.", "cell_ang": [[11.97, 0.0, 0.0], [-4.981, 11.115, 0.0], [0.0, 0.0, 23.0]], "atoms": ["O1 0.00 0.00 0.00", "C2 -1.00 0.56 0.87", "C3 -1.70 -0.56 1.61", "Zr4 -0.11 -0.45 -2.19", "O5 2.32 0.88 0.35", "C -0.39 1.59 1.80", "H 0.37 1.12 2.44", "H 0.06 2.40 1.23", "H -1.16 2.01 2.44", "H -1.72 1.09 0.23", "H -2.15 -1.26 0.91", "H -0.98 -1.10 2.23", "H -2.48 -0.17 2.26", "H 0.97 0.32 0.25", "H 2.22 1.75 0.76", "O -2.05 -1.03 -1.76", "O 0.25 -2.44 -2.83", "Zr 2.89 1.13 -1.68", "O 1.90 -0.92 -1.59", "O -1.25 1.39 -2.18", "O 1.13 1.17 -2.98", "O -0.53 -0.48 -4.40", "H -1.25 -2.99 -0.22", "H 4.49 -0.13 0.09", "H -0.64 4.47 -0.23", "O -1.15 3.82 -0.72", "O 4.66 0.12 -0.82", "O 1.78 3.02 -1.35", "Zr -3.25 0.78 -2.13", "O -1.78 -3.60 -0.74", "O -3.65 2.75 -1.70", "Zr -3.54 -2.64 -1.72", "O -4.50 -0.72 -1.38", "Zr 0.59 -2.32 -4.93", "O 4.31 2.74 -1.71", "Zr -0.01 3.00 -2.45", "Zr 2.39 -2.88 -2.10", "Zr 0.79 1.07 -5.22"]}, "run_times": ["the ground state of a slab in VASP, in PBEsol and then r²SCAN and then HSE06, with its answer to a field (138 atoms): 3,218 s on 16 vCPUs (AMD EPYC).", "a core hole of a slab in VASP, in PBEsol and then r²SCAN and then HSE06, 5 runs (138 atoms): 1,599 to 3,119 s each on 16 vCPUs (AMD EPYC)."]}